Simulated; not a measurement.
{"formula": "Y2HfAl9", "space_group": "P4/mmm", "property": "relaxed structure and formation energy", "method": {"name": "r²SCAN", "program": "dft", "known_error": "On alloys and other crystals with few anions or none in our tests, it missed measured formation enthalpies by 0.05 eV per atom and volumes by 1.5% on average. Its competing phases and elements may have used any of our builds. Put on one zero, their energies agreed within 0.13 meV per atom in nine of ten, but about one magnetic run in fifty ended in another state."}, "notes": ["A learned potential took the relaxation's first steps, and DFT finished it. No distortion of lower symmetry was looked for, except any that an order of spins or orbitals brings, so the crystal may be unstable against one.", "The values with spin–orbit coupling rest on a further run, with no atom moved. All the others leave it out.", "The hull is built from a list of measured and predicted phases of these elements, in the same method. Most of those were relaxed by a learned potential and then loosely by DFT, which in a few left the potential's cell as it was.", "In our tests the cohesive energies of 22 transition metals missed by 0.4 eV per atom on average, and a compound carries its elements' errors in proportion.", "The states at the Fermi level are averaged over about 0.1 eV.", "A label such as Al1 counts that element's sites, in the structure's order.", "The formation energy is relative to hcp Y (ferromagnetic in r²SCAN, unlike the real metal; the moments lower that metal by about 40 meV per Y atom), hcp Hf and fcc Al.", "Our list of phases has no other structure of this formula, so none was compared."], "values": {"formation_energy_eV_per_atom": -0.43, "energy_above_hull_meV_per_atom": 28, "cohesive_energy_eV_per_atom": 4.34, "band_gap_eV": 0.0, "states_at_fermi_level_per_eV_per_atom": 0.24, "unenhanced_sommerfeld_coefficient_mJ_per_K2_per_mol_of_atoms": 0.57, "density_g_per_cm3": 4.54, "volume_Å3_per_atom": 18.27, "magnetic_order": "none", "formation_energy_with_spin_orbit_eV_per_atom": -0.429, "band_gap_with_spin_orbit_eV": 0.0, "states_at_fermi_level_with_spin_orbit_per_eV_per_atom": 0.24, "dimensions_of_bonding": 3, "is_polar": false, "nearest_neighbours_Å": {"Al–Al": 2.89, "Hf–Al": 2.89, "Y–Al": 2.96}, "neighbours": {"Y": "12 Al (4 at 2.96, 4 at 2.99 and 4 at 3.00 Å) [cuboctahedron]", "Hf": "12 Al (8 at 2.89 and 4 at 2.96 Å) [cuboctahedron]", "Al1": "8 Al at 2.89 Å and 4 Hf at 2.96 Å [cuboctahedron]", "Al2": "8 Al (4 at 2.96 and 4 at 2.98 Å) and 4 Y at 3.00 Å [cuboctahedron]", "Al3": "4 Y at 2.96 Å and 8 Al (4 at 2.98 and 4 at 3.00 Å) [cuboctahedron]", "Al4": "2 Hf at 2.89 Å, 8 Al (2 at 2.89, 4 at 2.96 and 2 at 3.00 Å) and 2 Y at 2.99 Å [cuboctahedron]"}, "lowest_mixture_of_other_formulas": [{"formula": "YAl3", "space_group": "P6_3/mmc", "share_of_atoms": 0.667, "formation_energy_eV_per_atom": -0.468, "structure_is_from": "the Materials Project"}, {"formula": "HfAl3", "space_group": "I4/mmm", "share_of_atoms": 0.333, "formation_energy_eV_per_atom": -0.439, "structure_is_from": "the Materials Project"}], "energy_above_that_mixture_meV_per_atom": 28}, "structure": {"cell": {"a": 4.185, "c": 12.519}, "sites": [["Y", "2g", 0, 0, 0.3288], ["Hf", "1a", 0, 0, 0], ["Al", "1c", 0.5, 0.5, 0], ["Al", "2e", 0, 0.5, 0.5], ["Al", "2h", 0.5, 0.5, 0.3302], ["Al", "4i", 0, 0.5, 0.1587]], "relaxed_in": "r²SCAN", "before_relaxation": {"source": "a calculated one, made by putting other elements into a structure from the Materials Project or the Crystallography Open Database and relaxing it with the learned potential PET-OMat", "space_group": "P4/mmm", "cell": {"a": 4.214, "c": 12.6}, "sites": [["Y", "2g", 0, 0, 0.3289], ["Hf", "1a", 0, 0, 0], ["Al", "1c", 0.5, 0.5, 0], ["Al", "2e", 0, 0.5, 0.5], ["Al", "2h", 0.5, 0.5, 0.3317], ["Al", "4i", 0, 0.5, 0.1587]]}}, "notes_on_the_results": {"notes": ["No moments survive from a start with parallel spins."]}, "run_times": {"relaxation_and_ground_state": ["The learned potential PET-MAD, first guess at the structure, which DFT may not use (12 atoms): 13 s on 4 vCPUs (AMD EPYC).", "r²SCAN single point, 4 runs (12 atoms): from 10 s (144 k-points, light settings) to 15 s (392 k-points) on 4 vCPUs (AMD EPYC), summing to 52 s.", "r²SCAN relaxation, 2 runs (12 atoms): 10 s (243 k-points, 5 steps) and 10 s (392 k-points, 4 steps) on 16 vCPUs (AMD EPYC).", "r²SCAN single point with band energies (12 atoms, 196 k-points, bands at 121 k-points): 7 s on 16 vCPUs (AMD EPYC).", "r²SCAN single point with density of states (12 atoms, 147 k-points, 1,176-point k-mesh for the density of states): 9 s on 16 vCPUs (AMD EPYC).", "r²SCAN+SOC single point with density of states (12 atoms, 147 k-points, 1,176-point k-mesh for the density of states): 14 s on 16 vCPUs (AMD EPYC).", "Together these used 18 vCPU-minutes."]}}